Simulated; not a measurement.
{"formula": "PdPt4", "space_group": "Immm", "property": "optical response and colour of a metal", "method": {"name": "r²SCAN", "program": "dft", "known_error": "In our tests on 21 metals, its reflectance near 633 nm missed the measured one by 4 percentage points in the median, but by 19 to 28 in copper, TiN and AuAl₂, and in an earlier test by 38 in VN."}, "notes": ["The spectrum is that of independent particles, without local fields or spin–orbit coupling. The free electrons' damping isn't calculated, but taken as 0.1 eV. The transitions between bands are smeared by 0.1 eV, and their lifetimes, which would smooth peaks and dips, are left out.", "A reflectance is a flat surface's at normal incidence, and the colour is that of its mirror reflection in daylight. They and ε are means over polarisations. The film is free-standing and has that mean ε, and the sunlight is AM1.5G. The sphere is far smaller than the wavelength, and a value for a range is a mean over photon energy.", "These are the figures of the magnetic order that is given, and can change much with that order. The plasma energy and colour can be far off if the moments are false.", "The lowest plasmon is taken as the first energy at which ε₁ rises through zero with an ε₂ under 2, or under 5 if that zero is sharp."], "caution": "The crystal's structure or ground state is in some doubt; see the notes after the results.", "values": {"unscreened_plasma_energy_of_free_electrons_eV": 7.0, "least_unscreened_plasma_energy_over_polarisations_eV": 6.69, "polarisation_of_plasmon_and_onset": "along a", "lowest_plasmon_eV": null, "interband_onset_eV": null, "reflectance_percent": {"450 nm": 71, "550 nm": 77, "633 nm": 79, "650 nm": 79}, "permittivity_at_633_nm": {"ε1": -25, "ε2": 23}, "interband_ε2": {"0.5 eV": 121, "0.75 eV": 70, "1 eV": 49, "1.25 eV": 38, "1.5 eV": 31, "2 eV": 21, "3 eV": 11, "5 eV": 4.5}, "plasmonic_quality_−ε1/ε2_at_633_nm": 1.1, "colour_CIELAB": {"L*": 90, "a*": 0, "b*": 4, "C*": 4}, "sunlight_absorbed_by_an_opaque_piece_percent": 20, "daylight_through_a_10_nm_film_percent": 18, "width_of_hyperbolic_range_eV": 0.0, "absorption_of_a_small_sphere_in_water_um2_per_um3": {"400 to 700 nm": 11, "700 to 1350 nm": 2.0}, "mean_interband_ε2_from_800_to_2500_nm": 56}, "structure": {"cell": {"a": 2.776, "b": 3.945, "c": 13.893}, "sites": [["Pd", "2a", 0, 0, 0], ["Pt", "4i", 0, 0, 0.2002], ["Pt", "4i", 0, 0, 0.4007]], "relaxed_in": "r²SCAN", "starting_structure": "a calculated one from the Alexandria database"}, "ground_state": {"method": "r²SCAN", "program": "dft", "energy_above_hull_meV_per_atom": 6, "magnetic_order": "ferromagnetic", "kind_of_order_is_decided_in_this_method": false}, "notes_on_the_results": {"notes": ["The free electrons' plasma energy is 7.00 eV (7.5 along a, 6.8 along b and 6.7 along c). The plasmon is given for light polarised along a, where the crystal conducts best. That polarisation's ε₁ first rises through zero at 6.33 eV, but with an ε₂ of 3.2 that is too damped to count as a plasmon. With such a loss a zero counts only if its width is under a fifth of its energy, and this one's width is 3.01 eV. That polarisation has no plasmon up to 24 eV.", "For light polarised along a, the ε₂ of the transitions between bands is already over 1 at 0.3 eV, the lowest energy that is looked at, so no onset is given.", "The absorption of a small sphere of it in water has no strong, clear peak between 0.5 and 5 eV, but rises to 118 μm² per μm³ by 5 eV. The sphere's plasmon needs ε₁ near −3.5 and a small ε₂.", "The remaining notes are on the crystal's structure and ground state.", "The magnetic order is undecided, since the lowest states are too close to rank with confidence. DFT often gives a metal weak moments that the real one lacks, so this one's may not be real.", "The ground state leaves out spin–orbit coupling, which is strong on Pt, and can change or remove the moments, and with them the order and any gap."]}, "run_times": {"this_property": ["r²SCAN single point with independent-particle optics (5 atoms, 1,200 k-points, 49 empty bands, spin-polarised): 25 min on 16 vCPUs (AMD EPYC)."]}}